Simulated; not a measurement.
{"formula": "ZrCu2Ge2", "space_group": "I4/mmm", "property": "Bader charges", "method": {"name": "r²SCAN, with Bader's analysis of the density", "program": "our DFT code", "known_error": "In our tests on over 100 crystals, our DFT code's and VASP's mean charges of an element differed by 0.01 e in the median, and by about 0.3 e at most, in perchlorates, where our DFT code's match a calculation with all the electrons."}, "notes": ["A Bader charge is not an oxidation state: in a salt it's usually smaller, and in an alloy it also counts how the atoms share the space.", "Our own script averages the atoms' charges, and gives any maximum of the density on a bond between two like atoms of a non-metal or metalloid to those atoms.", "Electrons between the atoms, as in an electride, count as an atom's unless the density has a maximum there."], "values": {"mean_charges_e": {"Zr": 1.53, "Cu": -0.08, "Ge": -0.69}, "mean_basin_volumes_Å3": {"Zr": 15.4, "Cu": 12.8, "Ge": 18.0}}, "structure": {"cell": {"a": 3.812, "c": 10.6}, "sites": [["Zr", "2a", 0, 0, 0], ["Cu", "4d", 0, 0.5, 0.25], ["Ge", "4e", 0, 0, 0.3868]], "relaxed_in": "r²SCAN", "starting_structure": "a calculated one from the Alexandria database"}, "ground_state": {"method": "r²SCAN", "program": "our DFT code", "energy_above_hull_meV_per_atom": 86, "magnetic_order": "none"}, "run_times": {"this_property": ["Our DFT code, r²SCAN single point with Bader charges (5 atoms, 1,125 k-points): 11 s on 4 vCPUs (AMD EPYC)."]}}